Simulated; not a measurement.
{"formula": "Ba2ZrTiO6", "space_group": "Fm-3m", "property": "surface energy and band edges", "of": {"face": "(2 1 0)", "termination": "half a plane of Ba2O2, with ZrTiO4 at 0.90 Å beneath it as cut"}, "method": {"name": "r²SCAN on a slab, with HSE06 for the band edges that are marked so", "program": "dft", "known_error": "In our tests on ten faces, ionisation energies were on average 0.4 eV off in HSE06 and 0.8 in r²SCAN, and up to 1.1 and 1.7 too low (MgO), and seven faces' affinities 0.3 and 0.4 eV off on average, and up to 0.9 and 1.2; the surface energy is untested."}, "notes": ["The band edges are the crystal's own, and leave out the face's states in the gap.", "The cut leaves half of one plane on each side, and a face that ends in a whole plane can have very different values.", "The cut breaks 26.7 Ba–O (2.90 Å), 5.3 Zr–O (2.11 Å) and 2.7 Ti–O (1.99 Å) bonds per nm², for the two new faces together.", "The slab is bare and stoichiometric. A learned potential (PET-OMat) chose its cut and starting positions, from which r²SCAN relaxed it, with its middle held. A reconstruction may have been missed.", "The remaining notes are on the crystal's structure and ground state.", "The gap in r²SCAN is typically 20 to 30% too narrow, by our tests."], "caution": "Some of these results are doubtful; see the notes after them.", "values": {"surface_energy_J_per_m2": 1.29, "ionisation_energy_eV": 5.84, "electron_affinity_eV": 3.04, "ionisation_energy_hse06_eV": 6.57, "electron_affinity_hse06_eV": 2.71, "gap_at_face_eV": 2.62, "filled_surface_states_above_valence_top_eV": 0.19, "tensile_surface_stress_averaged_over_directions_N_per_m": -0.1, "outer_atoms_move_out_from_slab_middle_A": {"O": -0.17, "Ba": 0.04}}, "structure": {"cell": {"a": 8.191}, "sites": [["Ba", "8c", 0.25, 0.25, 0.25], ["Zr", "4a", 0, 0, 0], ["Ti", "4b", 0.5, 0.5, 0.5], ["O", "24e", 0.2573, 0, 0]], "relaxed_in": "r²SCAN", "starting_structure": "a calculated one from the Open Quantum Materials Database", "slab": {"atoms": 90, "thickness_A": 16.5, "surface_cell": {"a": 8.19, "b": 10.03, "gamma": 114.1}}}, "ground_state": {"method": "r²SCAN", "program": "dft", "energy_above_hull_meV_per_atom": 1, "magnetic_order": "none"}, "notes_on_the_results": {"notes": ["Relaxing moves O atoms by up to 2.3 Å, so the values are of a face that has rearranged, and may no longer end as it was cut.", "The surface stress isn't converged with thickness: a thinner slab gives 0.3 N/m.", "Another cut of this face gives 1.3 J/m²."]}, "run_times": {"this_property": ["The learned potential PET-OMat, first guess at the structure, which DFT may not use (10 atoms): 8 s on 4 vCPUs (AMD EPYC).", "The learned potential PET-OMat, screening and relaxations of candidate slabs, 3 runs (at most 128 atoms): from 42 s (1 face) to 5.2 min (8 faces) on 16 vCPUs (AMD EPYC), summing to 8.0 min.", "r²SCAN single point, 7 runs: from 9 s (10 atoms, 96 k-points) to 41 s (50 atoms, 16 k-points, cell with vacuum) on 4 vCPUs (AMD EPYC), summing to 2.5 min.", "r²SCAN single point, 9 runs (cell with vacuum): from 18 s (60 atoms, 4 k-points) to 58 s (120 atoms, 4 k-points) on 16 vCPUs (AMD EPYC), summing to 4.1 min.", "r²SCAN relaxation in a fixed cell, 8 runs (cell with vacuum): from 14 s (30 atoms, 9 k-points, 5 steps) to 2.1 min (120 atoms, 4 k-points, 11 steps) on 16 vCPUs (AMD EPYC), summing to 7.7 min.", "r²SCAN single point with band energies, 4 runs (cell with vacuum): from 31 s (50 atoms, 16 k-points, bands at 17 k-points) to 2.4 min (120 atoms, 4 k-points, bands at 14 k-points) on 16 vCPUs (AMD EPYC), summing to 5.2 min.", "r²SCAN single point with band energies (10 atoms, 4×4×4 k-mesh, bands at 1 k-point): 5 s on 4 vCPUs (AMD EPYC).", "HSE06 single point (10 atoms, 4×4×4 k-mesh): 9 s on 16 vCPUs (AMD EPYC).", "HSE06 single point, 3 runs (cell with vacuum): from 2.1 min (30 atoms, 9 k-points) to 78 min (60 atoms, 4 k-points) on 16 vCPUs, summing to 1.9 h.", "HSE06 single point (80 atoms, 4 k-points, cell with vacuum): 32 min on 32 vCPUs (AMD EPYC).", "Together these used 54 vCPU-hours.", "These runs were for 4 cuts of its faces together."]}}